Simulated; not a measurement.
{"formula": "Mg8RuGa2", "space_group": "C2/m", "property": "plasma frequency and Fermi velocity", "method": {"name": "r²SCAN", "program": "The DFT code and BoltzTraP2 26.3.1", "known_error": "In our tests on 28 metals, its plasma frequencies missed the measured ones by 13% in the median and were mostly too high, most of all in the magnets Fe and FeSn, at 1.7 and 2.6 times the measured."}, "notes": ["BoltzTraP2 interpolated the bands from 2071 irreducible k-points. The sums over the Fermi surface are at 300 K, without spin–orbit coupling. The plasma frequency is Drude's, unscreened. All electrons are taken to have one mean free path λ, which isn't calculated. Correlations that make electrons heavier are left out."], "structure": {"cell": {"a": 15.221, "b": 4.522, "c": 6.805, "beta": 114.22}, "sites": [["Mg", "4i", 0.1059, 0, 0.4277], ["Mg", "4i", 0.1595, 0, 0.9184], ["Mg", "4i", 0.3243, 0, 0.7625], ["Mg", "4i", 0.479, 0, 0.2124], ["Ru", "2a", 0, 0, 0], ["Ga", "4i", 0.3129, 0, 0.3249]], "relaxed_in": "r²SCAN", "starting_structure": "a calculated one from the Alexandria database"}, "values": {"plasma_frequency_eV": 4.32, "rms_fermi_velocity_1e5_m_per_s": 5.98, "resistivity_times_mean_free_path_1e-16_ohm_m2": 16.9, "lowest_plasma_frequency_eV": 3.95, "highest_plasma_frequency_eV": 4.54, "resistivity_times_mean_free_path_along_best_axis_1e-16_ohm_m2": 15.1, "resistivity_times_mean_free_path_along_worst_axis_1e-16_ohm_m2": 20.1}, "ground_state": {"method": "r²SCAN", "program": "dft", "energy_above_hull_meV_per_atom": 58, "magnetic_order": "none"}, "notes_on_the_results": {"notes": ["The plasma frequency is 4.54 eV along b, 4.44 at 19° from [10−1] and 3.95 at 26° from [101], with a root mean square of 4.32. On their own k-mesh, these sums have 0.39 states per eV and atom at the Fermi level.", "The resistivity times λ is 15.1 × 10⁻¹⁶ Ω m² along b, 16.3 at 21° from [10−1] and 20.1 at 24° from [101], with a harmonic mean of 16.9."]}, "run_times": {"this_property": ["r²SCAN single point with band energies, 7 runs (11 atoms, 192 k-points): from 9 s (bands at 102 k-points) to 39 s (bands at 2,071 k-points) on 16 vCPUs (AMD EPYC), summing to 2.0 min.", "BoltzTraP2, band interpolation and Boltzmann transport, 4 runs (11 atoms, 6 bands): from 7 s (102 irreducible k-points) to 28 s (2,071 irreducible k-points) on 4 vCPUs (AMD EPYC), summing to 53 s.", "Together these used 36 vCPU-minutes."]}}